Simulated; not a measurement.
{"formula": "In5GaS8", "space_group": "I-4", "property": "lattice thermal conductivity", "of": {"temperature_K": 300}, "method": {"name": "the phonons' Boltzmann equation with three-phonon, four-phonon and isotope scattering but none by electrons, and wave-like tunnelling between branches, on forces from r²SCAN", "program": "The DFT code, phono3py 4.13 and FourPhonon 1.3, with our own scripts for the force constants", "known_error": "In our test on six metals, against the lattice's part in published calculations that have the electrons' scattering, three came within 15% and three were about 2 to 4 times too high, and four carbides and nitrides that we checked for their high values were 4 to 9 times too high."}, "notes": ["In and Ga are ordered here on sites with like surroundings, over which a real sample may mix them at random. The conductivity is the ordered model's. Scattering by disorder is left out, so the disordered alloy's may be several times lower, above all where it mixes unlike masses.", "The conductivity is a mean over directions, for the perfect lattice as it is at 0 K, whether or not that survives to this temperature.", "The force constants were fitted to the forces in 100 randomly displaced supercells, without the long-range forces of Born charges, which need a gap.", "In r²SCAN the crystal has no gap, or one of under 0.1 eV. Heat that electrons carry, which is most of a good metal's, is left out, and so is their scattering of phonons. In our test, InAs, InSb and black phosphorus, whose calculated gaps are under 0.1 eV, came within 13% of their measured conductivities. Cu, TiC and θ-TaN came within 15% of the lattice's part in published calculations that have that scattering, but W was 4 times as high. Al was about 2 to 3.5 times as high as published even without it. TiN, HfN, TaC and NbC, which were checked for their high values, were 4 to 9 times as high as published lattice parts.", "The strongest bonds set the cubic forces' share, which says little of a loosely held atom.", "The carriers' medians are weighted by the heat that each mode carries, and that of the free path needn't be the product of the other two. These medians follow whichever modes still carry the heat, so more scattering can raise them.", "Branches are counted from the lowest at each wavevector.", "The phonons' mesh has 686 wavevectors, and a listed mode's share of the heat is that of all its equivalent wavevectors together. The modes nearest Γ also stand for the longer waves that the mesh misses, so their shares, and those of the lowest frequencies, depend on the mesh. The four-phonon rates are sampled at random, so the lifetime and share of a mode that is scattered mostly that way can be far off.", "Tunnelling between branches is in the conductivity, and is left out of the shares of the heat and of the medians.", "An element's sites are numbered in the order in which the structure lists them.", "The heat capacity and the diffusivity too are the vibrations' alone.", "The supercells' electrons are smeared by 0.2 eV, which weakens any anomaly that comes from the Fermi surface.", "Wavevectors q are in the reciprocal axes of the conventional cell."], "caution": "Some of these results are doubtful; see the notes after them.", "values": {"conductivity_W_per_m_K": 0.59, "conductivity_by_axis_W_per_m_K": {"a": 0.63, "b": 0.63, "c": 0.49}, "isotopically_pure_conductivity_W_per_m_K": 0.59, "conductivity_in_100_nm_grains_W_per_m_K": 0.56, "conductivity_by_axis_within_one_100_nm_grain_W_per_m_K": {"a": 0.61, "b": 0.61, "c": 0.46}, "frequency_below_which_heat_is_carried_in_100_nm_grains_cm-1": {"50%": 38, "90%": 140}, "percent_of_heat_by_the_lowest_three_branches_in_100_nm_grains": 55, "lattice_thermal_diffusivity_mm2_per_s": 0.36, "isochoric_heat_capacity_MJ_per_m3_K": 1.65, "heat_carriers": {"median_free_path_nm": 3.4, "median_speed_km_per_s": 1.5, "median_lifetime_ps": 2.3, "percent_of_heat_capacity_that_carries_half_the_heat": 1.3}, "frequency_below_which_heat_is_carried_cm-1": {"50%": 37, "90%": 134}, "percent_of_heat_by_frequency_cm-1": {"0 to 25": 30, "25 to 50": 38, "50 to 75": 11, "75 to 100": 6, "100 to 125": 3, "125 to 150": 3, "150 to 175": 2, "175 to 200": 1, "200 to 225": 1, "over 225": 4}, "percent_of_heat_by_branch": {"1": 15, "2": 29, "3": 14, "4": 12, "5": 2, "6": 1, "7 to 42": 27}, "modes_that_carry_the_most_heat": [{"branch": 2, "at": "q = (1/7, 0, 1/7)", "equivalent_wavevectors": 8, "frequency_cm-1": 17, "speed_km_per_s": 2.0, "lifetime_ps": 13, "percent_of_heat": 4.0}, {"branch": 2, "at": "q = (1/7, 0, 0)", "equivalent_wavevectors": 4, "frequency_cm-1": 12, "speed_km_per_s": 2.2, "lifetime_ps": 19, "percent_of_heat": 3.8}, {"branch": 2, "at": "q = (1/7, 1/7, 1/7)", "equivalent_wavevectors": 8, "frequency_cm-1": 21, "speed_km_per_s": 2.0, "lifetime_ps": 12, "percent_of_heat": 3.1}, {"branch": 1, "at": "q = (1/7, 0, 0)", "equivalent_wavevectors": 4, "frequency_cm-1": 10, "speed_km_per_s": 2.2, "lifetime_ps": 14, "percent_of_heat": 2.7}, {"branch": 3, "at": "q = (1/7, 0, 0)", "equivalent_wavevectors": 4, "frequency_cm-1": 20, "speed_km_per_s": 3.5, "lifetime_ps": 5.2, "percent_of_heat": 2.6}, {"branch": 4, "at": "q = (1/7, 1/7, 1/7)", "equivalent_wavevectors": 8, "frequency_cm-1": 37, "speed_km_per_s": 3.2, "lifetime_ps": 3.0, "percent_of_heat": 2.0}, {"branch": 3, "at": "q = (0, 0, 1/7)", "equivalent_wavevectors": 2, "frequency_cm-1": 22, "speed_km_per_s": 3.2, "lifetime_ps": 7.9, "percent_of_heat": 2.0}, {"branch": 4, "at": "q = (1/7, 0, 1/7)", "equivalent_wavevectors": 8, "frequency_cm-1": 31, "speed_km_per_s": 2.6, "lifetime_ps": 3.4, "percent_of_heat": 1.8}], "heat_capacity_weighted_anharmonic_linewidth_percent_of_frequency": 7.9, "cubic_forces_at_classical_thermal_displacements_percent_of_harmonic": 22, "four_phonon_percent_of_heat_carrying_phonons_scattering": 17, "tunnelling_percent_of_conductivity": 47}, "structure": {"cell": {"a": 9.111, "c": 7.907}, "sites": [["In", "2a", 0, 0, 0], ["In", "8g", 0.2174, 0.2499, 0.6202], ["Ga", "2c", 0, 0.5, 0.25], ["S", "8g", 0.0353, 0.2663, 0.3601], ["S", "8g", 0.0384, 0.249, 0.8804]], "relaxed_in": "r²SCAN", "starting_structure": "a calculated one from the Alexandria database"}, "ground_state": {"method": "r²SCAN", "program": "dft", "energy_above_hull_meV_per_atom": 112, "magnetic_order": "none"}, "notes_on_the_results": {"notes": ["The conductivity would be 12% higher without four-phonon scattering, and unchanged in the relaxation-time approximation.", "Our own correction for the longest sound waves, which phono3py's mesh samples poorly, gives 6% of the conductivity.", "The grains' walls are taken to scatter every phonon. The conductivity in grains includes 0.27 W/(m K) of tunnelling, which was calculated again with the walls' scattering added to the modes' widths. The values by axis within one grain include tunnelling.", "Tunnelling isn't calculated again for the mean values without four-phonon scattering and with one isotope of each element, but is held at 0.27 W/(m K).", "By the fitted force constants, the lowest optical mode at Γ is 27 cm⁻¹, with 82% of its kinetic energy on In (48% on In1 and 34% on In2) and 11% on S; and the lowest mode of the waves that double the cell, at q = (1/2, 0, 1/2), is 28 cm⁻¹, with 85% of its kinetic energy on In (47% on In1 and 37% on In2) and 13% on S (10% on S2). Under 40 cm⁻¹ the fit can be off by tens of cm⁻¹, and can hide a weak instability. A mode can be low because its atoms are heavy, so these shares needn't show which atom is held most loosely.", "At 300 K its phonons are strongly damped. Heat then also shifts their frequencies, which is left out, and can change the value by a third or more.", "A separate calculation of its harmonic spectrum, by frozen waves, found no imaginary mode at its own wavevectors.", "The remaining notes are on the crystal's structure and ground state.", "The ground state's Fermi level lies about 2.0 eV above a gap of about 0.4 eV, with 2 electrons between them for every 14 atoms."]}, "run_times": {"this_property": ["Drawing of randomly displaced supercells: 2 s on 4 vCPUs (AMD EPYC).", "r²SCAN single point, 104 runs: from 9 s (42 atoms, 16 k-points) to 2.2 min (70 atoms, 36 k-points) on 16 vCPUs, summing to 68 min.", "phono3py and FourPhonon, phonon Boltzmann transport with three-phonon scattering and randomly sampled four-phonon processes, after a fit of force constants to given forces (14 atoms, 686 three-phonon q-points): 4.3 min on 16 vCPUs (Intel Xeon).", "Together these used 19 vCPU-hours."]}}